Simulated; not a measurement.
{"formula": "AgCdInS3", "space_group": "Cm", "property": "point defect", "of": {"defect": "Mn on In's site"}, "method": {"name": "DD-RSH-CAM supercell at one k-point, with the atoms held where r²SCAN+rVV10 left them after a search in PBEsol, and corrected for its size", "program": "VASP 6.6.1, with our DFT code for the band gap and the permittivities, and pydefect 0.10.1 for the correction", "known_error": "Only four levels of V to Ni in semiconductors were checked, which were 0.5 eV from measured ones on average and up to 1.2."}, "notes": ["Charges from +4 to −2 were calculated, in a supercell of 48 atoms whose images lie 10.0 Å apart. There, at one mean-value k-point, away from Γ, VASP relaxed 40 defect structures with PBEsol, and then, with r²SCAN+rVV10, the best at each charge that the defect held. A relaxation stops, often at its first step in the second functional, once it is predicted to gain under 4 meV more in the first or 8 meV in the second, and that gain is counted. One that runs out of steps may have up to 50 meV left. The size correction (after Kumagai and Oba) uses a static permittivity of 9.2 to 10.3 by axis.", "VASP then ran DD-RSH-CAM on three of the defect's structures and on the perfect cell, with the atoms held. Those are the states that were stable in r²SCAN or might become so, with any other spin that lay lowest in PBEsol but that neither of the two could hold, and the hybrid hasn't tested any other charge. The valence-band top is the perfect cell's highest level, moved by r²SCAN's step from its k-point to the true top, and the gap of 1.7 eV is DD-RSH-CAM's by our DFT code. DD-RSH-CAM's share of exact exchange falls from 100% at short range to 16% at long range, which is the inverse of the crystal's electronic permittivity, and is half way between at 0.4 Å.", "Where Mn has a partly filled d or f shell, its levels are less sure, since its structures and spins come from semilocal functionals, and a hybrid too can misplace such a shell.", "Only the nearest neighbours are listed, so longer bonds may be left out.", "The remaining notes are on the crystal's structure and ground state.", "r²SCAN+rVV10 puts Cu's and Ag's filled d levels too high, so such a compound's gap is typically 0.6 to 1.1 eV too narrow, and can close."], "caution": "Some of these results are doubtful; see the notes after them.", "values": {"host_band_gap_eV": 1.72, "stable_charges": [0, -1], "transition_levels": [{"charges": "0/-1", "above_valence_band_eV": 0.12, "below_conduction_band_eV": 1.6}]}, "structure": {"cell": {"a": 13.647, "b": 4.076, "c": 5.87, "beta": 115.59}, "sites": [["Ag", "2a", 0, 0, 0], ["Cd", "2a", 0.3358, 0, 0.3373], ["In", "2a", 0.6627, 0, 0.6511], ["S", "2a", 0.167, 0, 0.9073], ["S", "2a", 0.5004, 0, 0.2547], ["S", "2a", 0.829, 0, 0.5848]], "relaxed_in": "r²SCAN+rVV10", "starting_structure": "a calculated one, made by putting other elements into a structure from the Materials Project or the Crystallography Open Database and relaxing it with the learned potential PET-OMat"}, "ground_state": {"method": "r²SCAN+rVV10", "program": "our DFT code", "energy_above_hull_meV_per_atom": 20, "magnetic_order": "none"}, "notes_on_the_results": {"notes": ["As the Fermi level rises through the gap, the defect's charge goes from 0 to −1. (0/−1) lies 0.12 eV above the valence-band top and 1.60 eV below the conduction-band bottom. No positive state was found to be stable in the gap.", "Counting from the valence-band top, the study from r²SCAN+rVV10's energies, in HSE06's gap of 1.3 eV, has (0/−1) at 0.39 eV. That puts (0/−1) 0.86 eV below HSE06's conduction-band bottom.", "At a charge of 0, with four unpaired electrons and 86% of the atoms' spin on one Mn, it has 4 S at 2.26 to 2.38 Å, where In had 4 S at 2.42 to 2.52 Å. At a charge of −1, with five unpaired electrons and 98% of the atoms' spin on one Mn, it has 4 S at 2.34 to 2.44 Å, where In had 4 S at 2.42 to 2.52 Å.", "In DD-RSH-CAM some of the charge is in a band at a charge of +4, so that state is left out.", "At a charge of 0, DD-RSH-CAM leaves a force of 1.7 eV/Å, net of any in the perfect cell, on an atom, so that state might gain up to some tenths of an eV by relaxing."]}, "run_times": {"this_property": ["Our DFT code, r²SCAN DFPT permittivity and Born charges with their ground state (6 atoms, 243 k-points, further k-points of its own for the field's response): 4.7 min on 4 vCPUs (Intel Xeon Platinum 8488C).", "Our DFT code, RPA@r²SCAN dielectric matrix at one q-point with its ground state (6 atoms, 6 k-points, 1,322 empty bands, 150 eV screening cutoff): 27 s on 16 vCPUs (AMD EPYC).", "Our DFT code, DD-RSH-CAM single point (6 atoms, 135 k-points): 92 s on 16 vCPUs (AMD EPYC).", "Our DFT code, DD-RSH-CAM's screened stand-in single point with band energies (6 atoms, 135 k-points, bands at 1 k-point): 2.3 min on 16 vCPUs (Intel Xeon).", "Our DFT code, r²SCAN single point, 2 runs (6 atoms): 6 s (64 k-points) and 18 s (243 k-points) on 4 vCPUs (Intel Xeon).", "Our DFT code, r²SCAN single point with band energies, 2 runs (6 atoms, 144 k-points): 10 s (bands at 10 k-points) and 29 s (bands at 283 k-points) on 4 vCPUs (Intel Xeon).", "Our DFT code, HSE06 single point with band energies (6 atoms, 135 k-points, bands at 1 k-point): 2.4 min on 16 vCPUs (Intel Xeon).", "Our DFT code, r²SCAN single point with band energies (6 atoms, 135 k-points, bands at 4 k-points): 5 s on 4 vCPUs (Intel Xeon 6975P-C).", "Our DFT code, r²SCAN DFPT Γ-point phonons, permittivity and Born charges with their ground state (6 atoms, 243 k-points, further k-points of its own for the field's response): 7 s on one H100 GPU.", "pydefect, finite-size charge corrections, 43 runs: 1 to 3 s each on 4 vCPUs, summing to 99 s.", "Its runs, timed or not, include those on the perfect crystal, and the semilocal search for the defect's structures."]}}